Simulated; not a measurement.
{"formula": "KBaYSi2O7", "space_group": "P2_1/c", "property": "relaxed structure and formation energy", "method": {"name": "r²SCAN", "program": "dft", "known_error": "On oxides and halides in our tests, it missed measured formation enthalpies by 0.07 eV per atom and volumes by 1% on average. Its competing phases and elements may have used any of our builds. Put on one zero, their energies agreed within 0.13 meV per atom in nine of ten, but about one magnetic run in fifty ended in another state."}, "notes": ["A learned potential took the relaxation's first steps, and DFT finished it. No distortion of lower symmetry was looked for, except any that an order of spins or orbitals brings, so the crystal may be unstable against one.", "The hull is built from a list of measured and predicted phases of these elements, in the same method. Most of those were relaxed by a learned potential and then loosely by DFT, which in a few left the potential's cell as it was.", "In our tests the cohesive energies of 22 transition metals missed by 0.4 eV per atom on average, and a compound carries its elements' errors in proportion.", "A label such as Si1 counts that element's sites, in the structure's order.", "Our list of phases has no other structure of this formula, so none was compared.", "The gap in r²SCAN is typically 20 to 30% too narrow, by our tests."], "values": {"formation_energy_eV_per_atom": -3.25, "energy_above_hull_meV_per_atom": 0, "cohesive_energy_eV_per_atom": 6.27, "band_gap_eV": 5.49, "gap_is_direct": true, "least_direct_gap_eV": 5.49, "density_g_per_cm3": 4.05, "volume_Å3_per_atom": 14.8, "magnetic_order": "none", "dimensions_of_bonding": 3, "is_polar": false, "nearest_neighbours_Å": {"Si–O": 1.61, "Y–O": 2.2, "Ba–O": 2.72, "K–O": 2.77}, "neighbours": {"K": "9 O at 2.77 to 3.15 Å and 2 Si at 3.15 and 3.21 Å [2 more O at 3.63 to 3.71 Å]", "Ba": "10 O at 2.72 to 3.33 Å [1 more O at 3.54 Å]", "Y": "6 O at 2.20 to 2.32 Å [YO₆ octahedron, angles 79 to 103°]", "Si1 and Si2": "4 O at 1.61 to 1.67 Å [SiO₄ tetrahedron, angles 105 to 113°]", "O1": "1 Si at 1.61 Å, 1 Y at 2.20 Å and 3 K (1 at 2.86, 1 at 2.99 and 1 at 3.05 Å)", "O2": "2 Si at 1.67 Å (124° apart) and 2 K at 2.77 and 3.11 Å", "O3 and O4": "1 Si at 1.63 Å, 1 Y at 2.27 to 2.31 Å, 1 K at 2.82 to 3.03 Å and 2 Ba at 2.76 to 3.06 Å", "O5": "1 Si at 1.62 Å, 1 Y at 2.23 Å, 1 Ba at 2.72 Å and 1 K at 3.15 Å", "O6": "1 Si at 1.61 Å, 1 Y at 2.23 Å, 2 Ba at 2.90 and 3.33 Å and 1 K at 3.05 Å", "O7": "1 Si at 1.63 Å, 1 Y at 2.32 Å and 3 Ba (1 at 2.83, 1 at 2.96 and 1 at 2.98 Å)"}, "shortest_distances_of_other_pairs_Å": {"Si–Si": 2.95, "Ba–Si": 3.37, "K–Y": 3.55, "Y–Si": 3.62, "Ba–Y": 3.72, "Ba–Ba": 3.87}, "lowest_mixture_of_other_formulas": [{"formula": "BaY2Si3O10", "space_group": "P2_1/m", "share_of_atoms": 0.444, "formation_energy_eV_per_atom": -3.441, "structure_is_from": "the Materials Project"}, {"formula": "K3YSi2O7", "space_group": "P6_3/mmc", "share_of_atoms": 0.361, "formation_energy_eV_per_atom": -2.94, "structure_is_by_analogy": true}, {"formula": "Ba2SiO4", "space_group": "Pnma", "share_of_atoms": 0.194, "formation_energy_eV_per_atom": -3.263, "structure_is_from": "the Materials Project"}], "energy_above_that_mixture_meV_per_atom": -24}, "measured": ["Measured at an unlisted temperature: a = 9.775 Å, b = 5.718 Å, c = 14.229 Å and β = 117.05° (Kolitsch et al., The Canadian Mineralogist, 2009; COD 9013789). The relaxed volume is 0.3% larger. In the measured cell, the relaxed fractional coordinates put every atom within 0.05 Å of its measured place.", "Measured: volume 14.76 Å³/atom (diffraction)."], "structure": {"cell": {"a": 9.78, "b": 5.729, "c": 14.237, "beta": 117.01}, "sites": [["K", "4e", 0.0041, 0.2347, 0.1351], ["Ba", "4e", 0.4648, 0.2309, 0.328], ["Y", "4e", 0.2612, 0.2406, 0.5218], ["Si", "4e", 0.171, 0.7447, 0.1464], ["Si", "4e", 0.3265, 0.7287, 0.3786], ["O", "4e", 0.0088, 0.2404, 0.4361], ["O", "4e", 0.1777, 0.7029, 0.7638], ["O", "4e", 0.2577, 0.0013, 0.6513], ["O", "4e", 0.2639, 0.5395, 0.6271], ["O", "4e", 0.2998, 0.0347, 0.9083], ["O", "4e", 0.3239, 0.5807, 0.9612], ["O", "4e", 0.4798, 0.7431, 0.3613]], "relaxed_in": "r²SCAN", "before_relaxation": {"source": "a measured one from the Crystallography Open Database", "space_group": "P2_1/c", "cell": {"a": 9.775, "b": 5.718, "c": 14.229, "beta": 117.05}, "sites": [["K", "4e", 0.0068, 0.2359, 0.1389], ["Ba", "4e", 0.4646, 0.2308, 0.3279], ["Y", "4e", 0.2609, 0.2406, 0.5216], ["Si", "4e", 0.1711, 0.7451, 0.1462], ["Si", "4e", 0.3266, 0.7284, 0.3787], ["O", "4e", 0.0088, 0.2392, 0.4356], ["O", "4e", 0.1785, 0.7031, 0.7636], ["O", "4e", 0.2588, 0.0007, 0.6512], ["O", "4e", 0.2632, 0.5381, 0.6269], ["O", "4e", 0.2988, 0.0349, 0.9077], ["O", "4e", 0.3239, 0.5804, 0.9607], ["O", "4e", 0.4803, 0.7418, 0.3618]]}}, "notes_on_the_results": {"notes": ["Through its 10 O, Ba shares faces with 2 Ba and 2 Y, edges with 1 Ba, 2 Y and 3 Si, and corners with 2 Ba and 4 Si. Through its 6 O, Y shares faces with 2 Ba, edges with 2 Ba, and corners with 6 Si. Through its 4 O, Si1 shares an edge with 1 Ba, and corners with 2 Ba, 3 Y and 1 Si (Si–O–Si 124°). Through its 4 O, Si2 shares edges with 2 Ba, and corners with 2 Ba, 3 Y and 1 Si (Si–O–Si 124°). That count leaves out K.", "The formation energy is relative to bcc K, bcc Ba, hcp Y (ferromagnetic in r²SCAN, unlike the real metal; the moments lower that metal by about 40 meV per Y atom), diamond Si and O₂ molecules.", "The relaxed crystal is itself among the listed phases, one from the Materials Project, and the Materials Project or the COD lists a sample in its space group.", "No moments survive from a start with parallel spins.", "The band gap is direct, at Γ."]}, "run_times": {"relaxation_and_ground_state": ["The learned potential PET-MAD, first guess at the structure, which DFT may not use (48 atoms): 15 s on 4 vCPUs (AMD EPYC).", "r²SCAN single point, 2 runs (48 atoms): 21 s (60 k-points) and 24 s (18 k-points, spin-polarised) on 16 vCPUs.", "r²SCAN relaxation (48 atoms, 18 k-points, 5 steps): 22 s on 16 vCPUs (AMD EPYC).", "r²SCAN single point with band energies, 2 runs (48 atoms, 18 k-points): 12 s (bands at 5 k-points) and 28 s (bands at 42 k-points) on 16 vCPUs (AMD EPYC).", "Together these used 30 vCPU-minutes."]}}